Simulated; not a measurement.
{"formula": "Tl2SeCl2F4", "space_group": "I4/mmm", "property": "electric field gradients and quadrupole couplings", "method": {"name": "r²SCAN", "program": "dft", "known_error": "In our tests on 74 crystals, 83 quadrupole couplings of various elements lay typically 10% from the measured ones, and within 25% four times in five, though small ones can be far off."}, "notes": ["The gradients are for atoms at rest. Vzz is the tensor's principal value of largest size. A coupling is the size of eQVzz/h, for the isotope's tabulated quadrupole moment Q (Stone, IAEA, INDC(NDS)-0833, 2021).", "Spin–orbit coupling is left out, which can move the gradients at and beside Tl. In our tests it moved some heavy elements' by next to nothing, and Bi's in Bi₂Se₃ by over half.", "We haven't compared a gradient at Tl with measurement, so the known error doesn't cover it.", "The remaining notes are on the crystal's structure and ground state.", "Without spin–orbit coupling, the gap in r²SCAN of a halide of Tl or Pb is typically about 10% too narrow."], "values": {"sites": {"Tl": {"Vzz_1e21_V_per_m2": 7.56, "asymmetry": 0.0}, "Se": {"Vzz_1e21_V_per_m2": -13.6, "asymmetry": 0.0}, "Cl": {"Vzz_1e21_V_per_m2": 16.3, "asymmetry": 0.0, "Vzz_axis": "along c (towards a neighbouring Se)", "isotope": "35Cl", "quadrupole_coupling_size_MHz": 32.2, "highest_NQR_line_MHz": 16.1}, "F": {"Vzz_1e21_V_per_m2": 12.6, "asymmetry": 0.09}}}, "structure": {"cell": {"a": 6.624, "c": 8.526}, "sites": [["Tl", "4d", 0, 0.5, 0.25], ["Se", "2a", 0, 0, 0], ["Cl", "4e", 0, 0, 0.2869], ["F", "8h", 0.206, 0.206, 0]], "relaxed_in": "r²SCAN", "starting_structure": "a calculated one from the Alexandria database"}, "ground_state": {"method": "r²SCAN", "program": "dft", "energy_above_hull_meV_per_atom": 67, "magnetic_order": "none"}, "notes_on_the_results": {"notes": ["By Löwdin's projections, Cl's p orbital along the axis of Vzz holds 1.57 electrons, and the two across it 1.86 each on average. These counts move charge from anions to cations, so they compare only between sites with like neighbours, and to about 0.03 electron. In our tests such counts followed large changes of a gradient, but not always those of about 10%."]}, "run_times": {"this_property": ["r²SCAN single point with electric field gradients (9 atoms, 192 k-points): 8 s on 4 vCPUs (Intel Xeon).", "r²SCAN single point (9 atoms, 192 k-points): 12 s on 4 vCPUs (Intel Xeon).", "Together these used 80 vCPU-seconds."]}}